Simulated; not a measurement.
{"reaction": "[GeCl(OH)₄]⁻ + Cl⁻ + H⁺ ⇌ [GeCl₂(OH)₃]⁻ + H₂O", "what": "Exchange of hydroxide, oxide or water for Cl⁻, and a proton, to give Ge(IV) with 2 × chloride, at a net charge of −1", "ligand": {"name": "chloride", "as_a_neutral_molecule": "HCl", "SMILES_without_its_movable_protons,_and_with_its_donors_numbered": "[Cl-:1]"}, "about": "An equilibrium in water at 25 °C and infinite dilution, of the sort that decides what wet etches, cleans and polishes dissolve and keep in solution. A complex here has one central atom, and is given in its lowest form found, with whatever number of bound waters that has. Ions and ligands are crossed to fill series, so many of these species would really precipitate, polymerise or react further, or form too slowly to be seen, and none of that is considered.", "series": ["Exchange of hydroxide, oxide or water for Cl⁻, and a proton, to give M(IV) with 2 × chloride, at a net charge of −1", "Exchange of hydroxide, oxide or water for L, with a charge of −1, and a proton, to give Ge(IV) with 2 × L, at a net charge of −1", "Exchange of hydroxide, oxide or water for Cl⁻, and a proton, to give Ge(IV) with n × chloride, at a net charge of −1", "Exchange of hydroxide, oxide or water for Cl⁻, and a proton, to give Ge(IV) with 2 × chloride, at a net charge of q"], "method": {"solvent": "There are two models of the water, both inside a continuum. The fuller one gives each solute 12 explicit outer waters, beyond any that are bound to its centre. The other has no outer waters. The continuum has no hydrogen bonds, and hydrates small or highly charged ions too weakly, so without outer waters a reaction that neutralises charge is often too favourable by many powers of ten.", "structures": "The learned potential OrbMol-v2, with a cheap continuum and corrections from DFT, searched the number of bound waters, the donors, the protons' places, the shape and the conformation. The lowest forms were then relaxed in B3LYP-D4 by PySCF, in C-PCM water with SMD's radii, with def2-SVP on H to F, def2-TZVP on heavier atoms (less the main groups' f functions), and diffuse functions on N, chalcogens and halogens. They were ranked by their free energy in ωB97M-V, the main method, less 8 kJ/mol for each bound water, which is our estimate of its gain from outer waters. The lowest was given outer waters, as were any close second and any likely form with one or two more bound waters, which may last only among outer ones. The lowest of those was then taken, by that method and the potential's vibrations, or by DFT's own where those were in doubt. It's used in every method. The model with no outer waters uses the form from which that cluster was begun, which needn't be its own lowest. Except under its clusters, a species is described below as it is with no outer waters.", "outer_waters": "The learned potential searched about 250 arrangements of the outer waters on that form, and B3LYP-D4 relaxed the whole of the likeliest cluster in which the solute keeps its protons and ligands. Its vibrations are from one-sided differences of DFT's forces, less the potential's estimate of their anharmonic error. A solute X has the chemical potential of X(H₂O)₁₂, less that of (H₂O)₁₂ at a twelfth of the liquid's concentration. One minimum so stands for the liquid's many arrangements. Bound waters may come off as it relaxes, which leaves more than 12 outer ones, and those further ones are subtracted at water's own chemical potential. The solute's conformation isn't searched again among the waters, so it may keep an inner hydrogen bond that they would really open. A free ligand, or an ion with only water's ligands, usually has the mean of two or three independent searches. Any CCSD(T) value with outer waters is ωB97M-V's, plus what CCSD(T) changes in the reaction without them, in which each proton is for this counted as H₃O⁺ less H₂O. There is none if a species has another form among the waters.", "free_energies": "All methods share the terms for nuclear motion: a rigid rotor with B3LYP-D4's unscaled harmonic vibrations, from differences of its forces, with Grimme's free-rotor entropy for modes under about 100 cm⁻¹. Small imaginary wavenumbers, which waters' nearly free turns often give, count as real. The terms include the spin's multiplicity and the symmetry number, which for a complex and its clusters is that of its donors on the nearest ideal polyhedron, halved if it's chiral and its ligand isn't. A linear complex has the whole molecule's, if that is larger. Other forms, conformers and orbital degeneracy aren't counted. Solutes are at 1 mol/L, and water is the pure liquid.", "energies": "Final energies are single points by PySCF, in the def2-TZVPD basis with density fitting, in SMD's continuum of water at 25 °C, with SMD18's radii for Br and I and at least 2 Å for each metal. Elements past Kr have def2's scalar-relativistic core potentials, and there is no other relativity, no spin–orbit coupling and no counterpoise correction. The second continuum is C-PCM, with 1.2 times the van der Waals radii (1.32 Å for H, and at least 2.4 Å for metals) and no surface tensions. The values in a vacuum are on the same structures. There most ions with two or more negative charges don't bind their last electrons, which only the basis holds in. CCSD(T) is a composite estimate of its basis limit in a vacuum, with ωB97M-V's solvation energy added: Hartree–Fock in quadruple zeta, MP2's correlation extrapolated from triple and quadruple zeta (both by PySCF), and Psi4's DLPNO-CCSD(T) less its local MP2 in triple zeta, with its normal cut-offs, but for a tight one on pairs and looser ones on triples. The bases are jun-cc-pV(n+d)Z for H, B to F and Al to Cl, cc-pwCVnZ for the d block, and aug-cc-pwCVnZ less its highest diffuse shell for the heavier p block, with core potentials from Cu on. The d block's outer cores and the heavier p block's d shells are correlated, and other cores are frozen. On 14 small reactions of ours, the local approximation was 0.014 eV (0.6% of their mean size) from canonical CCSD(T) on average, and at most 0.04 eV (3%), and bound every complex a little too weakly.", "water": "With outer waters, a water molecule's chemical potential is the step from (H₂O)₁₂ to (H₂O)₁₃, by the means of about 16 searches of each. Without them, it's that of one molecule in the continuum, at 55.34 mol/L.", "protons": "With outer waters, the proton's chemical potential is calculated, as the step from (H₂O)₁₂ to H⁺(H₂O)₁₂. Without them it isn't calculated: its hydration free energy is −1112.5 kJ/mol, which Tissandier and colleagues derived from measurements (as given by Kelly, Cramer and Truhlar, J. Phys. Chem. B 111, 408).", "properties": "Charges, spins and Wiberg's bond orders are of ωB97M-V's orbitals in SMD, in intrinsic atomic orbitals that are built on the free atoms' Hartree–Fock orbitals. The frontier levels are that calculation's too, where the lowest empty one is often a diffuse state, and the dipole is about the centre of mass.", "tests": "Of 464 species that were searched again with twice the starts, 13 came out over 14 kJ/mol lower with outer waters, which is 2.5 powers of ten in a constant, and 13 as much higher. The largest fall was 25 kJ/mol. Of 925 searches of outer waters on ions that had several, 1 ended over 25 kJ/mol above their middle one, or the lower of two. Such a stray is left out, but wouldn't be noticed in a complex with a ligand, which nearly always has only one. In 189 reactions with no outer waters, ωB97M-V/def2-QZVPPD was 2.9 kJ/mol from the main method on average (4.2% of their free energies' mean size). In 189 reactions with no outer waters, ωB97M-V by Psi4 was 0.9 kJ/mol from the main method on average (1.3% of their free energies' mean size).", "runs": "The runs below include those on rival forms, whose warnings needn't apply to the forms that are used."}, "no_value_with_outer_waters": "No cluster of [GeCl(OH)₄]⁻ lasted in DFT: in 5 attempts, a ligand came off the centre. No cluster of [GeCl₂(OH)₃]⁻ lasted in DFT: in 5 attempts, a ligand came off the centre.", "results": [{"model": "with no outer waters", "equation": "[GeCl(OH)₄]⁻ + Cl⁻ + H⁺ ⇌ [GeCl₂(OH)₃]⁻ + H₂O", "known_error": "We found too few measured constants of this sort to check it. As a rough guide, this is the check of our binding constants. Against 553 binding constants that were measured, or follow from measured constants, ωB97M-V's values with no outer waters were 9.3 powers of ten off on average (185% of their mean size), with a mean error of +9.3.", "log₁₀ K of exchange": {"ωB97M-V": 5.6, "PBE0-D3(BJ)": 9.1, "r²SCAN-D4": 7.7, "LC-ωPBE-D3(BJ)": 8.9, "CCSD(T)": 8.6}, "agreement": "The 5 methods agree in sign, and span 3.5, or 63% of ωB97M-V's value. They share the structures and the model of the water, whose errors aren't in that spread.", "in_another_continuum": {"ωB97M-V in C-PCM": 2.1}}], "free_energy's_parts_kJ_per_mol": {"ωB97M-V energy in a vacuum": -1467.6, "ωB97M-V SMD solvation": 277.2, "the protons' cited hydration": 1112.5, "B3LYP-D4 nuclear motion, with spin and symmetry": 45.9, "total with no outer waters": -32.1}, "species": [{"species": "[GeCl(OH)₄]⁻", "spin": "singlet", "coordination_number": 5, "shape": "trigonal bipyramidal", "opposite_each_other": ["Cl and OH"], "bonds_to_the_centre": [{"donor": "Cl", "B3LYP-D4_lengths_Å": [2.622], "ωB97M-V_bond_orders": [0.37]}, {"donor": "OH", "B3LYP-D4_lengths_Å": [1.796, 1.8, 1.804, 1.827], "ωB97M-V_bond_orders": [0.74, 0.73, 0.72, 0.67]}], "ωB97M-V_charges_e": {"Ge": 1.66, "Cl": -0.68, "OH, on average": -0.49}, "most_positive_proton": {"on": "O", "ωB97M-V_charge_e": 0.404, "B3LYP-D4_bond_length_Å": 0.972}, "ωB97M-V_levels_eV": {"highest filled": -9.873, "lowest empty": 0.592}, "ωB97M-V_dipole_D": 3.8, "ωB97M-V_SMD_solvation_energy_kJ_per_mol": -259.6, "CCSD_T1_diagnostic": 0.0128, "B3LYP-D4_zero_point_energy_kJ_per_mol": 145.3, "symmetry_number": 3, "searched": {"relaxations by the learned potential": 264, "constitutions ranked by DFT": 6, "forms that DFT began to relax": 5}}, {"species": "Cl⁻", "spin": "singlet", "ωB97M-V_most_negative_donor's_charge_e": -1.0, "ωB97M-V_levels_eV": {"highest filled": -8.9, "lowest empty": 2.17}, "ωB97M-V_dipole_D": 0.0, "ωB97M-V_SMD_solvation_energy_kJ_per_mol": -269.7, "CCSD_T1_diagnostic": 0.0066, "B3LYP-D4_zero_point_energy_kJ_per_mol": 0.0, "symmetry_number": 1, "its_clusters_with_outer_waters": [{"hydrogen_bonds_given_to_the_outer_waters": 0, "hydrogen_bonds_taken_from_them": 4, "ωB97M-V_charge_on_them_e": -0.25, "ωB97M-V_chemical_potential_less_that_with_no_outer_waters_kJ_per_mol": -32.2}, {"hydrogen_bonds_given_to_the_outer_waters": 0, "hydrogen_bonds_taken_from_them": 4, "ωB97M-V_charge_on_them_e": -0.27, "ωB97M-V_chemical_potential_less_that_with_no_outer_waters_kJ_per_mol": -30.5}, {"hydrogen_bonds_given_to_the_outer_waters": 0, "hydrogen_bonds_taken_from_them": 4, "ωB97M-V_charge_on_them_e": -0.26, "ωB97M-V_chemical_potential_less_that_with_no_outer_waters_kJ_per_mol": -31.9}]}, {"species": "[GeCl₂(OH)₃]⁻", "spin": "singlet", "coordination_number": 5, "shape": "trigonal bipyramidal", "opposite_each_other": ["Cl and Cl"], "bonds_to_the_centre": [{"donor": "Cl", "B3LYP-D4_lengths_Å": [2.252, 2.544], "ωB97M-V_bond_orders": [0.7, 0.42]}, {"donor": "OH", "B3LYP-D4_lengths_Å": [1.798, 1.798, 1.798], "ωB97M-V_bond_orders": [0.74, 0.74, 0.74]}], "ωB97M-V_charges_e": {"Ge": 1.51, "Cl, on average": -0.55, "OH, on average": -0.47}, "most_positive_proton": {"on": "O", "ωB97M-V_charge_e": 0.401, "B3LYP-D4_bond_length_Å": 0.972}, "ωB97M-V_levels_eV": {"highest filled": -10.202, "lowest empty": 0.52}, "ωB97M-V_dipole_D": 2.37, "ωB97M-V_SMD_solvation_energy_kJ_per_mol": -221.3, "CCSD_T1_diagnostic": 0.0122, "B3LYP-D4_zero_point_energy_kJ_per_mol": 113.6, "symmetry_number": 6, "searched": {"relaxations by the learned potential": 264, "constitutions ranked by DFT": 7, "forms that DFT began to relax": 6}, "B3LYP-D4_harmonic_wavenumbers_cm⁻¹": "99 112 115 214 215 242 244 271 334 354 370 372 613 671 671 939 940 985 3743 3744 3747", "B3LYP-D4_atoms_Å": "Ge 0.000 0.000 0.000; Cl 1.609 1.233 1.537; Cl -1.423 -1.090 -1.363; O -1.290 1.053 0.679; O 0.475 -1.497 0.876; O 1.013 0.595 -1.361; H -0.892 1.638 1.345; H 1.127 -1.262 1.558; H 1.734 1.136 -0.996"}], "run_times": ["a search by a learned potential (OrbMol-v2, with a cheap continuum), with single points by B3LYP-D4 in C-PCM water in PySCF, 3 runs (3 to 10 atoms): 18 to 87 s each on 8 vCPUs (AMD EPYC).", "relaxation of the likeliest forms by B3LYP-D4 in C-PCM water, in PySCF, 2 runs (3 to 10 atoms): 17 to 161 s each on 4 vCPUs (AMD EPYC).", "a search by a learned potential (OrbMol-v2, with a cheap continuum), with single points and forces by B3LYP-D4 in C-PCM water in PySCF, 2 runs (12 to 13 atoms): 96 to 113 s each on 8 vCPUs (AMD EPYC).", "vibrations by B3LYP-D4 in C-PCM water, in PySCF, 3 runs (3 to 10 atoms): 5 to 185 s each on 4 vCPUs (AMD EPYC).", "def2-TZVPD single points in PySCF, in four functionals in SMD water, and in ωB97M-V also in C-PCM and a vacuum, 7 runs (1 to 10 atoms): 9 to 160 s each on 4 vCPUs (AMD EPYC).", "a search for forms with more bound waters by a learned potential (OrbMol-v2, with a cheap continuum), with single points by B3LYP-D4 in C-PCM water in PySCF, 2 runs (12 to 13 atoms): 21 to 37 s each on 8 vCPUs (AMD EPYC, Intel Xeon).", "a search of outer waters by a learned potential (OrbMol-v2, with a cheap continuum), 5 runs (37 to 46 atoms): 419 to 718 s each on 32 vCPUs (AMD EPYC).", "relaxation with outer waters by B3LYP-D4 in C-PCM water, in PySCF, 5 runs (37 to 46 atoms): 310 to 744 s each on 16 vCPUs (AMD EPYC, Intel Xeon).", "single point by B3LYP-D4 in C-PCM water, in PySCF (1 atoms): 11 s on 4 vCPUs (AMD EPYC).", "vibrations with outer waters by B3LYP-D4 in C-PCM water, in PySCF, 3 runs (37 atoms): 642 to 925 s each on 32 vCPUs (AMD EPYC).", "def2-TZVPD single points in PySCF, in three functionals in SMD water, 3 runs (37 atoms): 535 to 639 s each on 8 vCPUs (AMD EPYC, Intel Xeon).", "relaxation of the likeliest forms by B3LYP-D4 in C-PCM water, in PySCF (9 atoms): 139 s on 8 vCPUs (AMD EPYC)."]}